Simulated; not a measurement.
{"formula": "La6PtAg5", "space_group": "Cmmm", "property": "optical response and colour of a metal", "method": {"name": "r²SCAN", "program": "dft", "known_error": "In our tests on 21 metals, its reflectance near 633 nm missed the measured one by 4 percentage points in the median, but by 19 to 28 in copper, TiN and AuAl₂, and in an earlier test by 38 in VN."}, "notes": ["The spectrum is that of independent particles, without local fields or spin–orbit coupling. The free electrons' damping isn't calculated, but taken as 0.1 eV. The transitions between bands are smeared by 0.1 eV, and their lifetimes, which would smooth peaks and dips, are left out.", "A reflectance is a flat surface's at normal incidence, and the colour is that of its mirror reflection in daylight. They and ε are means over polarisations. The film is free-standing and has that mean ε, and the sunlight is AM1.5G. The sphere is far smaller than the wavelength, and a value for a range is a mean over photon energy. The dip is the lowest clear local minimum from 390 to 750 nm, and its place is only rough.", "r²SCAN puts the filled d bands of Ag too high, so any transitions from them begin too low, in a true metal by some tenths of an eV. r²SCAN misplaces the f levels of La, so the transitions from or to them are unreliable.", "The lowest plasmon is taken as the first energy at which ε₁ rises through zero with an ε₂ under 2, or under 5 if that zero is sharp. The strongest peak of energy loss can lie far higher. Over 8 eV ε₁ often grazes zero, so the plasmon can be many eV wide, and another zero could have counted. Its energy hasn't been tested against measurement."], "values": {"unscreened_plasma_energy_of_free_electrons_eV": 3.86, "least_unscreened_plasma_energy_over_polarisations_eV": 3.46, "polarisation_of_plasmon_and_onset": "along a", "lowest_plasmon_eV": 10.75, "interband_onset_eV": null, "reflectance_percent": {"450 nm": 47, "550 nm": 54, "633 nm": 49, "650 nm": 49}, "permittivity_at_633_nm": {"ε1": -1.7, "ε2": 13}, "dip_in_reflectance": {"wavelength_nm": 600, "reflectance_percent": 48}, "interband_ε2": {"0.5 eV": 58, "0.75 eV": 33, "1 eV": 23, "1.25 eV": 17, "1.5 eV": 14, "2 eV": 12, "3 eV": 6.8, "5 eV": 6.2}, "plasmonic_quality_−ε1/ε2_at_633_nm": 0.14, "colour_CIELAB": {"L*": 77, "a*": -8, "b*": 5, "C*": 9}, "sunlight_absorbed_by_an_opaque_piece_percent": 41, "daylight_through_a_10_nm_film_percent": 32, "width_of_hyperbolic_range_eV": 0.0, "absorption_of_a_small_sphere_in_water_um2_per_um3": {"400 to 700 nm": 26, "700 to 1350 nm": 8.0}, "mean_interband_ε2_from_800_to_2500_nm": 26}, "structure": {"cell": {"a": 5.321, "b": 16.096, "c": 7.598}, "sites": [["La", "4k", 0, 0, 0.2346], ["La", "8n", 0, 0.3423, 0.2446], ["Pt", "2b", 0.5, 0, 0], ["Ag", "2c", 0.5, 0, 0.5], ["Ag", "4i", 0, 0.1815, 0], ["Ag", "4j", 0, 0.171, 0.5]], "relaxed_in": "r²SCAN", "starting_structure": "a calculated one from the Alexandria database"}, "ground_state": {"method": "r²SCAN", "program": "dft", "energy_above_hull_meV_per_atom": 24, "magnetic_order": "none"}, "notes_on_the_results": {"notes": ["The free electrons' plasma energy is 3.86 eV (4.2 along a, 3.9 along b and 3.5 along c). The plasmon is given for light polarised along a, where the crystal conducts best. That polarisation's ε₁ first rises through zero at 2.09 eV, but with an ε₂ of 13 that is too damped to count as a plasmon. The lowest zero that is sharp, or has little loss, is the plasmon at 10.75 eV.", "For light polarised along a, the ε₂ of the transitions between bands is already over 1 at 0.3 eV, the lowest energy that is looked at, so no onset is given. A clear window, in which it stays under 1 just above the plasmon, is looked for only where the plasmon lies under 5 eV.", "At 633 nm, depending on the polarisation, it reflects 47% along a, 51% along b and 49% along c, a contrast of 3 points by the unrounded values.", "The absorption of a small sphere of it in water has no strong, clear peak between 0.5 and 5 eV, but rises to 61 μm² per μm³ by 5 eV. The sphere's plasmon needs ε₁ near −3.5 and a small ε₂.", "From 4.73 eV to 5.02 eV, ε₁ is negative for one polarisation and positive for another, and that is the widest of several such stretches. But to count as hyperbolic it has to be larger in size than ε₂ in both, and no such range is 0.05 eV wide. Within that stretch it comes nearest at 4.92 eV, where ε is −0.27 + 6.5i along a, 0.52 + 6.4i along b and 0.63 + 5.9i along c."]}, "run_times": {"this_property": ["r²SCAN single point with independent-particle optics (12 atoms, 192 k-points, 96-point k-mesh for the optics, 258 bands, k·p interpolation between the k-points): 4.5 min on 4 vCPUs (AMD EPYC)."]}}